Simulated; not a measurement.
{"step": "Al(acac)(CH3)2* → Al(acac)(CH3)* + CH3*", "abbreviations": {"acac": "acetylacetonate, C5H7O2"}, "face": "RuAl(100)", "about": "Part of a network of reactions for the thermal atomic layer deposition of RuAl on itself. The slab was cut from the crystal at rev-vdW-DF2's lattice (a = 2.993 Å), and is 8.8 Å thick, with its lowest 57% of atoms held and Al outermost. In rev-vdW-DF2 it had the lowest surface energy of 8 endings of 5 low-index faces that aren't polar, each in its smallest cell, at chemical potentials midway between those of the film's equilibria with its two neighbouring solids. In rev-vdW-DF2's tests of this slab with Cl, CO and an adatom, a finer k-mesh than the energies' moved an energy of adsorption by up to 0.02 eV (0.9%), a wider cell (where the site was the same) by 0.02 eV (0.9%), and more held layers by 0.02 eV (1.2%), where the percentages are of those energies' mean size.", "method": "Plane-wave PAW DFT in our DFT code. rev-vdW-DF2 made the structures and vibrations, from starts that learned potentials proposed, and r²SCAN+rVV10, optB88-vdW and RPBE are single points on those structures. optB88-vdW is close kin to rev-vdW-DF2, so their agreement shows little, and RPBE has no dispersion, so it binds large fragments too weakly. A star marks what is adsorbed. Each fragment is alone in its cell on a clean face, where a film that grows is crowded and rough. Energies are electronic, with no zero-point energy unless they say so. The slab is Al72Ru54, with its lowest 72 atoms held, in a cell of 1.61 nm² by 27.5 Å, with a dipole correction. Its k-mesh is 2×2 shifted for structures and 3×3 for energies, which are extrapolated from a Gaussian smearing of 0.2 eV. Each energy had a search for lower electronic states. rev-vdW-DF2's also tested for a magnet, and the other methods have spin only where it found one. Wavenumbers are with the slab held still, so by the reduced mass the stretch of a bond to one of its atoms is too low, by up to about half where that atom is much the lighter. Reactants and products are each at their lowest found, and apart, from runs that aren't among those timed here. Free molecules and solids were relaxed in rev-vdW-DF2 too, in cells and meshes of their own, and each method has one cutoff for them and the slab. Atoms count as bonded within 1.22 times the sum of their covalent radii plus 0.1 Å, and hollows of different stacking aren't told apart.", "search": "The learned potential PET-MAD began 18 scans and 40 guesses with the bonds half made, and refined the lowest, which it also tried at 24 other places. Another learned potential climbed from 32 copies of the lowest tops. DFT tried 3 of the lowest paths, and a lower one may exist. Moves between sites and conformers are taken to be faster than the step. One calculator jumped between all these structures, which is the likely cause of any warning on its trajectory's energy.", "known_errors": ["Against 15 barriers of small molecules on Ru, Rh, Ir and NiAl, derived from measurements (three are those of functionals that match molecular beams, one of them RPBE), the mean absolute error was 0.41 eV (46% of the mean size) in rev-vdW-DF2, 0.50 (55%) in r²SCAN+rVV10, 0.35 (39%) in optB88-vdW and 0.16 (18%) in RPBE. On average rev-vdW-DF2 put the 7 from the gas 0.56 eV (77%) too low, the 5 splittings on the surface 0.29 eV (31%) too low and the 3 recombinations 0.28 eV (22%) too high. In rev-vdW-DF2, 29 differences between them of over 0.2 eV (0.87 on average) were 58% off, and 86% had the right sign. So rev-vdW-DF2 missed our pass mark (0.2 eV and 25%, with differences under 50% off and 85% right in sign). RPBE met it. Trends between faces are barely tested. No measured case had a halogen, a precursor or a large ligand, or was on Mo or a silicide.", "In all 26 whole reactions that were checked against tabulated enthalpies (of metal halides, carbonyls and RuO₄), all four methods put the way from the gaseous precursor to the film too far uphill, by a mean 1.6 to 1.9 eV a molecule (47% to 57% of the mean size). Their spread doesn't show this error, and how it's shared among the steps is unknown.", "A random 162 steps were searched again on PET-MAD alone, about three times as hard and from another seed. In rev-vdW-DF2 its top was over 0.1 eV lower (about 14% of a typical barrier) in 24, and that much higher in 11. Only 10 of the lower ones were converged saddles that lead to the products, and those were at most 0.5 eV lower.", "As a test of the program alone, VASP made r²SCAN+rVV10 single points on the same structures for 1099 steps of smaller fragments without spin. Its barriers differed from our DFT code's by a mean 0.004 eV (0.6% of their mean size), and by at most 0.03."], "outcome": "On the lowest proposed path DFT found no saddle, and its start relaxed straight to the products. The top is no stationary point: DFT relaxed it with its reacting coordinates held where PET-MAD's path was highest, and with springs on any other bond within the adsorbate that was about to part.", "top_above_the_reactants_eV": {"r²SCAN+rVV10": 0.34, "optB88-vdW": 0.5, "RPBE": 0.52}, "top_above_the_free_molecule_eV": {"r²SCAN+rVV10": -2.31, "optB88-vdW": -2.32, "RPBE": -0.31, "signs": "agree"}, "reaction_energy_eV": {"rev-vdW-DF2": 0.01, "r²SCAN+rVV10": 0.07, "optB88-vdW": 0.01, "RPBE": -0.16, "range": "0.23 eV, of values near zero (0.06 eV without RPBE)", "signs": "differ, but only by RPBE's"}, "rates": {"about": "By transition-state theory, at kT/h over the highest in free energy of the top and the two sides, with no tunnelling, diffusion or count of equivalent paths. Where two fragments meet, a constant is per site, and is to be multiplied by both coverages. The adsorbate's atoms vibrate harmonically on a rigid slab, with imaginary modes and those under 50 cm⁻¹ raised to that, which understates the entropy of what is loosely bound.", "°C": [200, 300, 400], "forward": {"rev-vdW-DF2_zero_point_change_to_the_top_eV": -0.01, "rev-vdW-DF2_prefactor_over_the_top_at_300_°C_per_s": "7.2e+11", "log10_rate_constant_per_s": {"rev-vdW-DF2": [7.6, 8.3, 8.8], "r²SCAN+rVV10": [8.3, 8.9, 9.4], "optB88-vdW": [6.7, 7.6, 8.2], "RPBE": [6.5, 7.4, 8.1], "range": [1.8, 1.5, 1.3], "range_without_RPBE": [1.6, 1.3, 1.2]}}, "backward": {"rev-vdW-DF2_zero_point_change_to_the_top_eV": 0.0, "rev-vdW-DF2_prefactor_over_the_top_at_300_°C_per_s": "2.2e+11", "log10_rate_constant_per_s": {"rev-vdW-DF2": [7.1, 7.8, 8.3], "r²SCAN+rVV10": [8.5, 9.0, 9.3], "optB88-vdW": [6.2, 7.1, 7.7], "RPBE": [4.2, 5.4, 6.3], "range": [4.3, 3.6, 3.0], "range_without_RPBE": [2.3, 1.9, 1.6]}}, "from_the_gas": {"about": "Of an ideal gas that is trapped at every collision, and then either leaves or takes this step, on 15 sites a nm².", "collisions_per_site_and_s_at_10_Pa": [6500.0, 5900.0, 5400.0], "log10_chance_per_collision": {"rev-vdW-DF2": [0.0, 0.0, 0.0], "r²SCAN+rVV10": [0.0, 0.0, 0.0], "optB88-vdW": [0.0, 0.0, 0.0], "RPBE": [-5.3, -5.9, -6.2], "range": [5.3, 5.9, 6.2], "range_without_RPBE": [0.0, 0.0, 0.0]}}}, "in_rev-vdW-DF2": {"apart": {"Al(acac)(CH3)2*": "C to 1 Al (×2); O to 1 Al (×2)", "Al(acac)(CH3)*": "Al to 3 Al and 1 Ru; O to 1 Al (×2); C to 1 Al", "CH3*": "C to 1 Al"}, "along_the_path": {"top": {"eV_against_the_top_on_the_structures_mesh": 0.0, "parting_Al1–C6_Å": 2.48, "bonded": "Al to 4 Al and 1 Ru; C to 1 Al (×2); O to 1 Al (×2)"}, "after": {"eV_against_the_top_on_the_structures_mesh": -0.26, "parting_Al1–C6_Å": 3.17, "bonded": "Al to 4 Al and 1 Ru; C to 1 Al (×2); O to 1 Al (×2)"}}, "at_the_top": {"bonds_to_the_slab_Å": {"Al1–Al(s)": [2.62, 2.71, 2.77, 2.8], "Al1–Ru(s)": [2.72], "C6–Al(s)": [2.11], "O15–Al(s)": [1.93], "C18–Al(s)": [2.22], "O23–Al(s)": [1.84]}, "own_bonds_Å": {"Al1–C2": 2.04, "Al1–C6": 2.48, "C10–C14": 1.5, "Al1–O15": 1.9, "C14–O15": 1.4, "C14–C16": 1.36, "C16–C18": 1.47, "C18–C19": 1.52, "Al1–O23": 1.93, "C18–O23": 1.49}, "bader_charge_e": -1.89, "bader_charges_e": {"Al1": 2.25, "C2": -0.75, "C6": -0.74, "C10": 0.04, "C14": 0.38, "O15": -1.44, "C16": -0.06, "C18": -0.07, "C19": 0.04, "O23": -1.41}, "work_function_eV": {"clean": 3.39, "with_it": 3.39}, "d_band_centre_of_the_bonded_atoms_when_clean_eV": -1.23, "largest_move_of_a_slab_atom_Å": 0.28, "wavenumbers_cm-1": "51 86 96 104 128 134 153 171 186 197 204 224 236 258 273 297 305 317 335 380 392 409 449 491 506 541 564 571 589 622 680 687 765 822 866 931 988 1006 1014 1042 1141 1176 1186 1205 1280 1340 1355 1370 1379 1401 1407 1408 1411 1428 1437 1600 2860 2888 2889 2900 2933 2942 2944 2951 2991 2996 3010 3023 3052"}}, "notes": ["Whatever has over nine atoms other than H is in a wider cell than the rest. Each energy is taken against its own cell's clean slab.", "No barrier was sought between the gas and its adsorbed state."], "run_times": ["a search for a fragment's poses with the learned potential PET-MAD (149 atoms): 1,213 s on 16 vCPUs (AMD EPYC).", "a search for a step's saddles with the learned potential PET-MAD (149 atoms): 2,136 s on 16 vCPUs (AMD EPYC).", "rev-vdW-DF2 search for a saddle and its ends in our DFT code, with the learned potential PET-MAD choosing the steps, 2 runs (149 atoms): 1,279 to 3,392 s each on 16 vCPUs (AMD EPYC).", "rev-vdW-DF2 relaxation of a slab in our DFT code (126 atoms): 84 s on 16 vCPUs (AMD EPYC).", "rev-vdW-DF2 single point on a slab in our DFT code, with a search for lower electronic states, 3 runs (126 to 149 atoms): 52 to 442 s each on 16 vCPUs (AMD EPYC).", "r²SCAN+rVV10 single point on a slab in our DFT code, with a search for lower electronic states, 2 runs (126 to 149 atoms): 321 to 325 s each on 16 vCPUs (AMD EPYC).", "optB88-vdW single point on a slab in our DFT code, with a search for lower electronic states, 2 runs (126 to 149 atoms): 91 to 103 s each on 16 vCPUs (AMD EPYC).", "RPBE single point on a slab in our DFT code, with a search for lower electronic states, 2 runs (126 to 149 atoms): 63 to 87 s each on 16 vCPUs (AMD EPYC).", "searches for saddles and their ends with a learned potential, and not DFT (149 atoms): 30 s on one shared H100.", "rev-vdW-DF2 force constants of an adsorbate by finite differences in our DFT code, 4 runs (149 atoms): 908 to 1,460 s each on 16 vCPUs (AMD EPYC)."]}